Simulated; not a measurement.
{"formula": "La4NiAg3", "space_group": "Pmm2", "property": "electric field gradients and quadrupole couplings", "method": {"name": "r²SCAN", "program": "our DFT code", "known_error": "In our tests on 74 crystals, none a known magnet or with a U, 83 quadrupole couplings lay typically 10% from the measured ones, but small ones can be far off, and in four salts with nearly degenerate d orbitals Fe's Mössbauer splittings were mostly 1.6 to 3 times too large."}, "notes": ["The gradients are for atoms at rest. Vzz is the tensor's principal value of largest size. A coupling is the size of eQVzz/h, for the isotope's tabulated quadrupole moment Q (Stone, IAEA, INDC(NDS)-0833, 2021). A site's number counts its element's sites in the structure's order.", "The gradient at Ni is less sure than the known error says. In our repeats of gradients over 0.3 × 10²¹ V/m² that passed our other checks, our DFT code's and VASP's sizes differed by over a quarter at 17 of 48 sites of Ni and 12 of 44 of Ir, against 4% of all others.", "The gradients are those of the magnetic state, whose order, uneven filling of the orbitals or slight distortion can give a site a gradient or an asymmetry that the structure's symmetry forbids. Where it makes a site's atoms differ, the largest is given. An NQR line leaves out the hyperfine field of that order, which would split it."], "caution": "Some of these results are doubtful; see the notes after them.", "values": {"sites": {"La1": {"Vzz_1e21_V_per_m2": -4.74, "asymmetry": 0.56, "Vzz_axis": "along b", "isotope": "139La", "quadrupole_coupling_size_MHz": 23.6, "highest_NQR_line_MHz": 4.9}, "La2": {"Vzz_1e21_V_per_m2": -3.22, "asymmetry": 0.68, "Vzz_axis": "along b", "isotope": "139La", "quadrupole_coupling_size_MHz": 16.0, "highest_NQR_line_MHz": 3.27}, "La3": {"Vzz_1e21_V_per_m2": -5.54, "asymmetry": 0.62, "Vzz_axis": "along b", "isotope": "139La", "quadrupole_coupling_size_MHz": 27.6, "highest_NQR_line_MHz": 5.67}, "La4": {"Vzz_1e21_V_per_m2": 6.28, "asymmetry": 0.03, "Vzz_axis": "along c (towards a neighbouring Ag)", "isotope": "139La", "quadrupole_coupling_size_MHz": 31.3, "highest_NQR_line_MHz": 6.7}, "Ni": {"Vzz_1e21_V_per_m2": 5.33, "asymmetry": 0.8, "isotope": "61Ni", "quadrupole_coupling_size_MHz": 20.9, "highest_NQR_line_MHz": 11.5}, "Ag1": {"Vzz_1e21_V_per_m2": -7.31, "asymmetry": 0.69}, "Ag2": {"Vzz_1e21_V_per_m2": 7.73, "asymmetry": 0.54}, "Ag3": {"Vzz_1e21_V_per_m2": -6.99, "asymmetry": 0.47}}}, "structure": {"cell": {"a": 4.032, "b": 4.885, "c": 11.098}, "sites": [["La", "1a", 0, 0, 0], ["La", "1b", 0, 0.5, 0.3063], ["La", "1c", 0.5, 0, 0.5503], ["La", "1d", 0.5, 0.5, 0.8049], ["Ni", "1a", 0, 0, 0.7394], ["Ag", "1b", 0, 0.5, 0.594], ["Ag", "1c", 0.5, 0, 0.2375], ["Ag", "1d", 0.5, 0.5, 0.0884]], "relaxed_in": "r²SCAN", "starting_structure": "a guess, made by putting other elements into a known structure and scaling its cell"}, "ground_state": {"method": "r²SCAN", "program": "our DFT code", "energy_above_hull_meV_per_atom": 29, "magnetic_order": "ferromagnetic", "kind_of_order_is_decided_in_this_method": false}, "notes_on_the_results": {"notes": ["At Ni, Ag1, Ag2 and Ag3, a coarser mesh of k-points may change the gradient by up to a quarter, or by 0.04 × 10²¹ V/m² where it is small.", "Where the asymmetry is near 1, Vzz's sign and axis say little.", "The remaining notes are on the crystal's structure and ground state.", "The magnetic order is undecided, since the lowest states are too close to rank with confidence. DFT often gives a metal weak moments that the real one lacks, so this one's may not be real."]}, "run_times": {"this_property": ["Our DFT code, r²SCAN single point with electric field gradients, 2 runs (8 atoms, spin-polarised): 99 s (792 k-points) and 2.9 min (1,800 k-points) on 16 vCPUs (AMD EPYC)."]}}